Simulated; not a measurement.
{"material": "amorphous SiO₂/largely crystalline HfO₂ with an oxide layer of 75% La and 25% Dy", "family": "dipole layers between amorphous silica and largely crystalline hafnia", "design": {"dopant": "La", "codopant": "Dy", "share": 25}, "added_cations_1e14_per_cm2": {"Dy": 1.81, "La": 5.44}, "method": "Learned potentials made this structure. NEP89 quenched the two films, and PET-MAD relaxed them, and then, with every mass set to 25 u, melted the middle of the stack at 5000 K, held it at 3200 K for 4.5 ps, cooled it to 1400 K in 9 ps and then to 100 K, and relaxed it. r²SCAN in our DFT code at 500 eV (PAW, Γ point, dipole correction) then relaxed it for up to 12 steps, towards 0.12 eV/Å. Atoms tagged 0 stayed where the potentials put them, and those tagged 2 moved as one body. The undoped stacks' and crystalline oxides' values were calculated beforehand in our DFT code, with the same PAW files. A threshold shift is the vacuum step of a blank, which is the same stack with a layer of HfO₂, less this stack's. The learned potential is poor for open 4f shells, so it melted Y in place of Dy, and only the DFT relaxation tells the two apart. There Dy is trivalent, with its 4f electrons held in the core, so their levels are left out of the gap.", "check_against_measurements": "This method missed its check: for six elements, differences between mean shifts were 0.32 V off, where 0.25 was allowed and predicting no change gives 0.44. That supports a large change's direction, and not its size. The other quantities are unchecked. Measured with Dy alone, in other stacks: about −0.25 V from a 1 nm cap, of which an unknown share reached the interface (Van Elshocht et al., Journal of Vacuum Science and Technology B 27, 209, 2009).", "limits": "There is no silicon channel, gate metal or fixed charge, and the layer was put at the interface by hand. The potentials have no explicit long-range electrostatics. PET-MAD's energies favour large dipoles more than r²SCAN's do, so it probably exaggerates differences between layers. The slab's free faces can set its gap. The melt's height is fixed by an assumed volume for each oxide, which the added thickness mostly repeats.", "note": "This is one small glass. Its step scatters from glass to glass by 0.6 to 1.2 V, depending on the layer, so only the mean of many is a prediction. A state's shares are as our DFT code divides it among the atoms, and another division would give other shares.", "caution": "Some of these results are doubtful; see the notes after them.", "zero_of_the_shifts": "The blank only adds HfO₂ to HfO₂, which should shift nothing, yet its vacuum step lies 0.26 ± 0.05 V from that of the stack with no layer, for an unknown cause. So the zero of these shifts is unsure by about that much, and those from the blank were mostly more negative than the measured ones.", "threshold_shift_of_all_cells_V": {"mean": -0.62, "standard_error": 0.06, "cells": 127, "mean_from_the_stack_with_no_layer": -0.359}, "r2SCAN": {"vacuum_step_hafnia_less_silica_eV": -1.13, "slab_gap_eV": 4.079, "highest_filled_state_shares": {"Si": 0.0, "O": 0.95, "Hf": 0.05, "La": 0.0, "Dy": 0.0}, "lowest_empty_state_shares": {"Si": 0.01, "O": 0.14, "Hf": 0.01, "La": 0.84, "Dy": 0.0}, "threshold_shift_V": -0.649, "largest_force_left_eV_per_angstrom": 0.191, "dopants": {"Dy": {"effective_coordination_number": 4.4, "oxygen_bond_angstrom": 2.236, "share_of_its_oxygens_on_Si": 0.78, "share_of_its_oxygens_on_Hf": 0.33}, "La": {"effective_coordination_number": 5.09, "oxygen_bond_angstrom": 2.416, "share_of_its_oxygens_on_Si": 0.32, "share_of_its_oxygens_on_Hf": 0.71}}, "Si_O_Si_bridges": 41, "oxygens_on_one_Si": 14, "O_O_bonds": 0}, "structure_from_the_learned_potentials": {"cell_angstrom": [10.5, 10.5, 30.0], "elements": "Si O O Si O O O O O O O O O O Si O O O O Si O Si O Si O O O Si O O Si O Si Si O O O O O Si O O Si Si Si Si Si O O O O O O Si Si O O O Si Si Si Si O O O O O O Si Si O O O O O Hf O O Hf Hf O O O Hf Hf O Hf O Hf O O Hf O O O O O O O O O O Hf Hf O Hf O Hf Hf Hf O O Hf O O O O O O O O Hf O O O O O O Hf O O Hf O Hf Hf O Hf O Hf Hf Hf O O O O O O O O La La Dy O O O Dy La O O La O La La O", "tags": "01100000110010110111111101010010011001101110101111100110110000110000011012222112121222122211122222122121112111112111221112112121122211112221212211111111111111111111", "positions_angstrom": [[5.218, 5.362, 8.265], [2.38, 6.826, 11.612], [9.573, 3.883, 10.006], [4.324, 3.213, 6.376], [1.137, 1.319, 6.192], [6.629, 0.207, 6.394], [0.399, 10.289, 8.346], [4.559, 6.758, 7.706], [5.521, 5.32, 9.856], [3.398, 2.252, 10.061], [2.836, 3.386, 5.734], [2.194, 7.564, 6.922], [0.78, 8.897, 10.441], [7.838, 1.337, 8.511], [1.997, 2.965, 9.656], [0.113, 6.225, 10.149], [4.456, 1.588, 6.504], [6.07, 8.464, 9.803], [6.371, 6.441, 12.131], [0.169, 2.547, 14.016], [8.007, 5.934, 10.048], [4.753, 9.463, 9.633], [6.017, 10.161, 13.447], [9.912, 2.656, 10.953], [0.028, 6.51, 5.773], [10.152, 3.818, 14.917], [10.154, 7.907, 7.927], [1.341, 5.716, 11.113], [5.563, 3.87, 5.5], [4.366, 4.037, 7.798], [4.619, 2.66, 11.042], [4.326, 9.26, 6.553], [7.028, 4.199, 6.202], [9.408, 5.386, 9.436], [8.773, 9.092, 9.622], [3.38, 8.829, 8.918], [7.637, 2.713, 6.41], [4.217, 9.778, 11.171], [6.021, 2.441, 10.174], [1.472, 2.885, 6.47], [6.717, 7.709, 14.483], [7.858, 8.457, 12.002], [4.668, 10.485, 12.655], [0.607, 7.782, 6.603], [7.398, 7.297, 13.046], [0.201, 0.11, 6.724], [7.461, 9.029, 10.533], [7.19, 4.066, 11.834], [4.321, 3.953, 11.916], [9.954, 2.836, 12.561], [1.941, 5.947, 14.867], [1.792, 2.91, 8.062], [9.182, 0.542, 6.413], [6.748, 5.356, 10.965], [7.258, 1.418, 9.973], [9.522, 5.233, 7.823], [8.576, 1.727, 10.905], [0.831, 2.092, 10.433], [10.381, 8.952, 9.159], [7.81, 1.194, 6.91], [5.103, 0.162, 6.946], [3.623, 8.076, 7.492], [1.998, 4.475, 10.251], [6.866, 0.056, 10.755], [5.194, 0.178, 8.554], [0.514, 9.245, 5.889], [6.644, 5.122, 7.497], [0.252, 3.848, 5.997], [9.777, 5.136, 6.236], [10.232, 10.071, 14.795], [3.334, 10.202, 13.518], [8.309, 4.967, 5.514], [0.387, 9.22, 13.598], [5.458, 8.463, 22.676], [5.459, 5.744, 22.491], [1.962, 6.998, 24.073], [1.96, 5.744, 22.491], [7.038, 1.725, 20.384], [8.83, 5.893, 20.406], [5.456, 1.743, 24.064], [7.31, 9.731, 20.868], [3.706, 0.45, 24.429], [3.697, 9.673, 20.686], [7.207, 9.58, 22.962], [0.208, 4.335, 22.979], [1.956, 3.218, 22.682], [3.743, 8.86, 18.56], [7.205, 2.89, 24.499], [8.955, 1.743, 24.067], [8.958, 3.221, 22.686], [4.035, 1.677, 20.237], [7.826, 6.56, 15.849], [5.704, 9.717, 18.803], [7.207, 8.144, 24.495], [1.952, 0.494, 22.478], [8.962, 5.749, 22.497], [8.955, 0.496, 22.478], [1.96, 8.465, 22.675], [2.205, 7.69, 17.858], [0.206, 2.889, 24.5], [5.456, 0.492, 22.477], [7.016, 2.256, 17.499], [3.708, 4.333, 22.971], [2.115, 0.64, 20.311], [9.321, 2.306, 19.354], [5.41, 5.682, 20.268], [3.71, 8.146, 24.494], [3.598, 3.293, 19.065], [7.476, 3.241, 19.101], [5.672, 3.263, 16.385], [0.263, 10.281, 20.694], [3.865, 4.479, 20.767], [5.459, 6.996, 24.074], [9.322, 7.525, 19.351], [1.746, 2.418, 19.484], [6.046, 1.901, 15.004], [7.205, 0.448, 24.434], [3.711, 5.701, 24.446], [4.066, 2.264, 17.307], [8.661, 6.437, 13.713], [4.213, 4.326, 15.32], [3.709, 9.581, 22.958], [7.17, 4.516, 20.828], [5.512, 4.262, 18.659], [7.209, 5.701, 24.452], [6.994, 7.014, 20.396], [8.959, 8.467, 22.684], [6.905, 4.874, 15.983], [8.919, 0.616, 20.31], [5.458, 3.217, 22.68], [0.216, 5.702, 24.454], [1.955, 1.743, 24.066], [10.476, 4.752, 20.693], [5.54, 0.412, 20.423], [7.431, 8.492, 19.122], [8.894, 9.464, 15.479], [0.21, 9.583, 22.96], [0.203, 0.448, 24.435], [8.961, 7.0, 24.08], [0.04, 5.709, 14.412], [7.208, 4.335, 22.976], [8.606, 4.875, 18.649], [3.706, 2.89, 24.495], [0.213, 8.146, 24.493], [8.73, 10.015, 18.656], [1.776, 2.48, 14.103], [4.586, 7.034, 19.015], [7.171, 7.854, 17.209], [9.854, 1.167, 14.39], [0.171, 8.717, 17.766], [6.563, 9.879, 15.748], [2.994, 4.348, 13.567], [4.876, 1.561, 12.25], [2.505, 4.625, 18.025], [2.22, 10.268, 18.509], [1.958, 8.888, 12.13], [3.474, 6.13, 16.702], [0.855, 10.227, 15.991], [4.228, 9.361, 16.622], [7.238, 2.249, 13.128], [0.816, 5.1, 12.553], [2.944, 0.659, 15.88], [0.308, 3.993, 18.556], [9.821, 6.49, 16.156]]}, "structure_after_r2SCAN": {"cell_angstrom": [10.5, 10.5, 30.0], "elements": "Si O O Si O O O O O O O O O O Si O O O O Si O Si O Si O O O Si O O Si O Si Si O O O O O Si O O Si Si Si Si Si O O O O O O Si Si O O O Si Si Si Si O O O O O O Si Si O O O O O Hf O O Hf Hf O O O Hf Hf O Hf O Hf O O Hf O O O O O O O O O O Hf Hf O Hf O Hf Hf Hf O O Hf O O O O O O O O Hf O O O O O O Hf O O Hf O Hf Hf O Hf O Hf Hf Hf O O O O O O O O La La Dy O O O Dy La O O La O La La O", "tags": "01100000110010110111111101010010011001101110101111100110110000110000011012222112121222122211122222122121112111112111221112112121122211112221212211111111111111111111", "positions_angstrom": [[5.218, 5.362, 8.265], [2.496, 6.702, 11.449], [9.461, 3.894, 9.919], [4.324, 3.213, 6.376], [1.137, 1.319, 6.192], [6.629, 0.207, 6.394], [0.399, 10.289, 8.346], [4.559, 6.758, 7.706], [5.49, 5.384, 9.843], [3.326, 2.191, 10.047], [2.836, 3.386, 5.734], [2.194, 7.564, 6.922], [0.838, 8.802, 10.398], [7.838, 1.337, 8.511], [1.928, 2.902, 9.656], [0.097, 6.245, 10.013], [4.456, 1.588, 6.504], [6.093, 8.446, 9.723], [6.3, 6.488, 12.119], [0.238, 2.869, 13.85], [7.982, 6.027, 10.031], [4.772, 9.441, 9.598], [5.98, 10.221, 13.389], [9.814, 2.713, 10.91], [0.028, 6.51, 5.773], [10.36, 4.133, 14.834], [10.154, 7.907, 7.927], [1.311, 5.742, 10.95], [5.563, 3.87, 5.5], [4.366, 4.037, 7.798], [4.602, 2.656, 10.928], [4.326, 9.26, 6.553], [7.028, 4.199, 6.202], [9.345, 5.411, 9.404], [8.795, 9.124, 9.63], [3.38, 8.829, 8.918], [7.637, 2.713, 6.41], [4.251, 9.716, 11.128], [5.982, 2.494, 10.025], [1.472, 2.885, 6.47], [6.672, 7.75, 14.472], [7.774, 8.516, 11.967], [4.663, 10.52, 12.54], [0.607, 7.782, 6.603], [7.313, 7.378, 13.027], [0.201, 0.11, 6.724], [7.445, 9.059, 10.48], [7.173, 4.139, 11.739], [4.355, 3.967, 11.779], [9.888, 3.116, 12.466], [1.851, 6.792, 14.293], [1.792, 2.91, 8.062], [9.182, 0.542, 6.413], [6.712, 5.446, 10.929], [7.217, 1.452, 9.954], [9.522, 5.233, 7.823], [8.487, 1.774, 10.95], [0.713, 2.084, 10.4], [10.381, 8.952, 9.159], [7.81, 1.194, 6.91], [5.103, 0.162, 6.946], [3.623, 8.076, 7.492], [1.939, 4.415, 10.235], [6.815, 0.067, 10.668], [5.194, 0.178, 8.554], [0.514, 9.245, 5.889], [6.644, 5.122, 7.497], [0.252, 3.848, 5.997], [9.777, 5.136, 6.236], [10.212, 10.362, 14.506], [3.288, 10.272, 13.348], [8.309, 4.967, 5.514], [0.231, 9.53, 13.238], [5.314, 9.073, 22.091], [5.315, 6.354, 21.907], [1.817, 7.608, 23.488], [1.816, 6.355, 21.907], [6.934, 2.403, 19.929], [8.68, 6.436, 19.841], [5.312, 2.353, 23.48], [7.152, 10.405, 20.333], [3.562, 1.06, 23.845], [3.593, 10.331, 20.176], [7.063, 10.191, 22.377], [0.064, 4.946, 22.394], [1.811, 3.828, 22.098], [3.618, 9.386, 18.21], [7.06, 3.5, 23.914], [8.811, 2.353, 23.483], [8.814, 3.831, 22.102], [3.874, 2.35, 19.658], [7.84, 6.581, 15.907], [5.588, 10.293, 18.289], [7.063, 8.755, 23.911], [1.807, 1.104, 21.894], [8.818, 6.359, 21.913], [8.81, 1.106, 21.894], [1.816, 9.075, 22.09], [2.046, 8.255, 17.662], [0.062, 3.5, 23.916], [5.312, 1.102, 21.893], [6.516, 2.573, 17.174], [3.564, 4.943, 22.387], [1.994, 1.334, 19.745], [9.09, 2.903, 18.578], [5.294, 6.241, 19.744], [3.565, 8.756, 23.909], [3.306, 4.006, 18.532], [7.242, 3.797, 18.483], [5.327, 3.709, 15.955], [0.119, 10.917, 19.995], [3.691, 5.132, 20.228], [5.315, 7.607, 23.49], [9.17, 8.135, 18.948], [1.511, 3.076, 18.933], [5.491, 2.243, 14.662], [7.06, 1.058, 23.85], [3.567, 6.311, 23.862], [3.674, 2.888, 16.83], [8.635, 6.574, 13.606], [4.132, 5.068, 14.94], [3.565, 10.191, 22.373], [7.046, 5.073, 20.227], [5.304, 4.849, 18.096], [7.065, 6.312, 23.867], [6.866, 7.59, 20.042], [8.815, 9.078, 22.099], [6.984, 4.872, 15.519], [8.752, 1.279, 19.709], [5.314, 3.827, 22.095], [0.072, 6.312, 23.87], [1.81, 2.353, 23.481], [10.279, 5.308, 20.015], [5.407, 1.116, 19.827], [7.277, 9.03, 18.763], [8.915, 9.785, 15.276], [0.066, 10.193, 22.375], [0.059, 1.058, 23.85], [8.817, 7.61, 23.495], [0.004, 6.058, 14.178], [7.064, 4.945, 22.392], [8.252, 5.577, 17.925], [3.562, 3.501, 23.911], [0.069, 8.756, 23.909], [8.489, 10.602, 18.14], [1.846, 2.819, 13.785], [4.52, 7.612, 18.561], [7.038, 8.087, 16.996], [9.902, 1.509, 14.272], [0.12, 9.467, 17.59], [6.524, 10.003, 15.609], [2.997, 4.861, 13.148], [4.913, 1.555, 12.084], [2.269, 5.318, 17.442], [2.195, 10.923, 17.988], [1.949, 8.799, 12.162], [3.314, 6.947, 16.154], [0.943, 10.455, 15.582], [4.119, 9.555, 16.228], [7.195, 2.504, 13.177], [0.717, 5.266, 12.401], [2.959, 1.069, 15.45], [0.084, 4.628, 17.763], [9.862, 6.599, 16.024]]}, "notes_on_the_results": {"known_limit": "Where our DFT code holds a lanthanide's 4f shell in the core, it uses pslibrary's PAW files with an added f projector. That projector was set by agreement with VASP, so a repeat in VASP isn't wholly independent. "}, "run_times": ["melt and quench of 2 cells with the learned potential PET-MAD, 64 runs (164 atoms): 2,838 to 6,521 s each on 4 vCPUs (AMD EPYC, Intel Xeon).", "r²SCAN relaxation in our DFT code, 127 runs (164 atoms): 148 to 838 s each on 16 vCPUs (AMD EPYC, Intel Xeon).", "HSE06 single point in our DFT code, 4 runs (164 atoms): 502 to 893 s each on 16 vCPUs (AMD EPYC, Intel Xeon)."]}